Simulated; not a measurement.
{"formula": "Pd5PtAu6", "space_group": "Immm", "property": "relaxed structure and formation energy", "method": {"name": "r²SCAN", "program": "our DFT code", "known_error": "On alloys and other crystals with few anions or none in our tests, it missed measured formation enthalpies by 0.05 eV per atom and volumes by 1.5% on average. Its competing phases and elements may have used any of our builds. Put on one zero, their energies agreed within 0.13 meV per atom in nine of ten, but about one magnetic run in fifty ended in another state."}, "notes": ["A learned potential took the relaxation's first steps, and DFT finished it. No distortion of lower symmetry was looked for, except any that an order of spins or orbitals brings, so the crystal may be unstable against one.", "The values with spin–orbit coupling rest on a further run, with no atom moved. All the others leave it out. In our tests on six compounds, our DFT code and VASP differed by 0.01 eV per atom on average in the coupling's effect on the formation energy.", "The hull is built from a list of measured and predicted phases of these elements, in the same method. Most of those were relaxed by a learned potential and then loosely by DFT, which in a few left the potential's cell as it was.", "In our tests the cohesive energies of 22 transition metals missed by 0.4 eV per atom on average, and a compound carries its elements' errors in proportion.", "The states at the Fermi level are averaged over about 0.1 eV.", "A label such as Pd1 counts that element's sites, in the structure's order.", "The formation energy is relative to fcc Pd (ferromagnetic in r²SCAN, unlike the real metal; the moments lower that metal by about 10 meV per Pd atom), fcc Pt and fcc Au.", "Our list of phases has no other structure of this formula, so none was compared."], "structure": {"cell": {"a": 4.01, "b": 8.055, "c": 12.021}, "sites": [["Pd", "2a", 0, 0, 0], ["Pd", "4i", 0, 0, 0.3348], ["Pd", "4j", 0.5, 0, 0.1677], ["Pt", "2d", 0.5, 0, 0.5], ["Au", "4h", 0, 0.2521, 0.5], ["Au", "8l", 0, 0.249, 0.1669]], "relaxed_in": "r²SCAN", "before_relaxation": {"source": "a calculated one from the Alexandria database", "space_group": "Immm", "cell": {"a": 4.051, "b": 8.081, "c": 12.221}, "sites": [["Pd", "2a", 0, 0, 0], ["Pd", "4i", 0, 0, 0.3346], ["Pd", "4j", 0.5, 0, 0.1675], ["Pt", "2d", 0.5, 0, 0.5], ["Au", "4h", 0, 0.2516, 0.5], ["Au", "8l", 0, 0.2492, 0.1669]]}}, "values": {"formation_energy_eV_per_atom": -0.066, "energy_above_hull_meV_per_atom": 34, "cohesive_energy_eV_per_atom": 3.96, "band_gap_eV": 0.0, "states_at_fermi_level_per_eV_per_atom": 0.48, "unenhanced_sommerfeld_coefficient_mJ_per_K2_per_mol_of_atoms": 1.14, "density_g_per_cm3": 16.33, "volume_Å3_per_atom": 16.18, "magnetic_order": "none", "formation_energy_with_spin_orbit_eV_per_atom": -0.077, "band_gap_with_spin_orbit_eV": 0.0, "states_at_fermi_level_with_spin_orbit_per_eV_per_atom": 0.52, "dimensions_of_bonding": 3, "is_polar": false, "nearest_neighbours_Å": {"Pd–Pt": 2.82, "Au–Au": 2.83, "Pd–Au": 2.83}, "neighbours": {"Pd1": "8 Au (4 at 2.83 and 4 at 2.84 Å) and 4 Pd at 2.84 Å [cuboctahedron]", "Pd2": "2 Pt at 2.82 Å, 2 Pd at 2.84 Å and 8 Au (2 at 2.84 and 6 at 2.85 Å) [cuboctahedron]", "Pd3": "8 Au at 2.84 Å and 4 Pd at 2.84 Å [cuboctahedron]", "Pt": "4 Pd at 2.82 Å and 8 Au at 2.85 Å [cuboctahedron]", "Au1": "6 Pd (2 at 2.83 and 4 at 2.84 Å), 4 Au at 2.84 Å and 2 Pt at 2.85 Å [cuboctahedron]", "Au2": "4 Au (2 at 2.83 and 2 at 2.84 Å), 7 Pd (4 at 2.84 and 3 at 2.85 Å) and 1 Pt at 2.85 Å [cuboctahedron]"}, "lowest_mixture_of_other_formulas": [{"formula": "PdAu", "space_group": "I4_1/amd", "share_of_atoms": 0.611, "formation_energy_eV_per_atom": -0.111, "structure_is_from": "our own calculations"}, {"formula": "Pd4Au7", "space_group": "P-1", "share_of_atoms": 0.306, "formation_energy_eV_per_atom": -0.107, "structure_is_by_analogy": true}, {"formula": "Pt", "share_of_atoms": 0.083}], "energy_above_that_mixture_meV_per_atom": 34}, "notes_on_the_results": {"notes": ["No lower state came from starting with parallel or opposed spins."]}, "run_times": {"relaxation_and_ground_state": ["The learned potential PET-MAD, first guess at the structure, which DFT may not use (12 atoms): 11 s on 4 vCPUs (AMD EPYC).", "Our DFT code, r²SCAN single point, 8 runs (12 atoms): from 18 s (144 k-points, light settings) to 43 s (432 k-points) on 4 vCPUs (Intel Xeon), summing to 3.7 min.", "Our DFT code, r²SCAN single point, 3 runs (24 atoms, spin-polarised, light settings): from 21 s (72 k-points) to 50 s (160 k-points) on 16 vCPUs (Intel Xeon), summing to 1.9 min.", "Our DFT code, r²SCAN relaxation, 2 runs (12 atoms): 14 s (189 k-points, 6 steps) and 29 s (432 k-points, 5 steps) on 16 vCPUs (Intel Xeon).", "Our DFT code, r²SCAN single point with band energies (12 atoms, 288 k-points, bands at 193 k-points): 17 s on 16 vCPUs (Intel Xeon).", "Our DFT code, r²SCAN single point with density of states (12 atoms, 128 k-points, 1,024-point k-mesh for the density of states): 24 s on 16 vCPUs (Intel Xeon).", "Our DFT code, r²SCAN+SOC single point with density of states (12 atoms, 128 k-points, 1,024-point k-mesh for the density of states): 56 s on 16 vCPUs (Intel Xeon).", "Together these used 84 vCPU-minutes."]}}